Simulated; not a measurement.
{"material": "amorphous Nb₀.₈Ti₀.₂O₂.₄ on Si", "family": "amorphous insulators on silicon, germanium and other cubic channels", "design": {"channel": "Si", "host": "Nb", "guest": "Ti", "share": 0.2, "nitrogen": 0}, "what": "one periodic stack of amorphous Nb₀.₈Ti₀.₂O₂.₄ and Si(001), with two interfaces", "formula": "Nb28Ti7O100Si88", "method": "A stack is periodic, with two abrupt interfaces on Si(001), and has no native oxide, interlayer, hydrogen or fixed charge. The insulator has just enough extra anions to take the electrons of the faces' cut bonds. The insulator was melted and quenched between the faces by the learned potential PET-MAD, with every mass set to 25 u, under restraints that keep the channel whole, its back bonds free of anions, the anions apart and the film unpolarised. Then r²SCAN relaxed it for up to about eight steps at one k-point, with the channel's inner planes held, and lined up the two sides by the potentials at their atoms. The insulator's edges are medians over 6 cells of the glass alone, which PET-MAD quenched and r²SCAN relaxed. They are from PBE0 with 1/ε∞ of exact exchange, in one snapshot of PET-MAD's zero-point and 300 K vibrations. The channel's edges are HSE06's at r²SCAN's lattice, with the valence edge raised as spin–orbit coupling raises r²SCAN's. The code is our DFT code, but for the channel's lattice and spin–orbit shift and the glass's ε∞, which are VASP's.", "check_against_measurements": {"summary": "This method failed its check, against internal photoemission from one group on 12 channels and photoemission from seven groups on silicon. Between channels, a change in the insulator's conduction edge over the channel's valence edge was 0.68 eV off (root mean square), where 0.5 was allowed and predicting no change gives 0.70. A change of insulator was 0.69 eV off for electrons, against 0.64, and 0.87 for holes, against 0.92. Without silica, both were about twice as far off as predicting no change. Against internal photoemission, the conduction edges of insulators other than silica lay 0.5 eV too low on silicon, on average, and 0.5 eV too high on germanium. Barriers for holes were 0.7 eV too high on average, and Al₂O₃'s and HfO₂'s on silicon 0.9 to 2.3 eV too high. Nine of the alloy channels weren't compared, SiGe among them. The channel's gap, which the barrier for electrons subtracts, is unchecked, as are the density, the permittivity and the bonds.", "properties": {}}, "caveats": ["The potential feels no long-range field, and it sets where the ions near the interface end up, and so the interface's dipole. Melting eight pairs again in r²SCAN moved their mean barriers by up to 0.7 eV, and the standard errors leave that out.", "A stack has a gap if r²SCAN gives it over 0.3 eV at its one k-point. The others are averaged in, and the mean is unsound if they are the majority.", "By our own rule, a cell is partly crystallised if its cations' strongest Bragg peak is over half a perfect crystal's. Glassy ones have 0.15 to 0.4 of it, and some lie between.", "The hybrid's gaps of these glasses can miss those of real films by about 2 eV either way. Silica's is 9.9 eV against a measured 8.9 (Afanas'ev and Stesmans, 2000)."], "this_stack": {"electron_barrier_ev": 0.306, "hole_barrier_ev": 3.872, "r2scan_gap_at_one_k_point_ev": 0.585}, "mean_of_all_stacks": {"electron_barrier_ev": null, "hole_barrier_ev": null, "percent_with_a_gap": 40.0}, "partly_crystallised": false, "strongest_bragg_peak_of_the_cations": 0.265, "mean_atom_of_the_channel_faces": {"bonds_to_insulator_anions": 2.0, "bonds_to_insulator_cations": 0.0, "bonds_along_the_face": 0.0, "share_with_under_four_bonds": 0.0}, "largest_force_left_ev_angstrom": 0.098, "quench_ps": 13.8, "structure_from_learned_potential": {"lattice_angstrom": [[10.88, 0.0, 0.0], [0.0, 10.88, 0.0], [0.0, 0.0, 35.05]], "sites_fractional": [["Si", 0.9851, 0.9739, 0.3858], ["Si", 0.2499, 0.2695, 0.3934], ["Si", 0.998, 0.5027, 0.3767], ["Si", 0.1981, 0.7038, 0.3907], ["Si", 0.5001, 0.0105, 0.3926], ["Si", 0.7924, 0.2997, 0.3904], ["Si", 0.4707, 0.4633, 0.3905], ["Si", 0.7729, 0.7746, 0.3873], ["Si", 0.1287, 0.3696, 0.346], ["Si", 0.3681, 0.1281, 0.3535], ["Si", 0.1224, 0.862, 0.3487], ["Si", 0.3664, 0.6175, 0.354], ["Si", 0.6255, 0.3728, 0.3513], ["Si", 0.876, 0.1306, 0.3525], ["Si", 0.6161, 0.8758, 0.3521], ["Si", 0.8666, 0.6325, 0.345], ["Si", 0.9985, 0.2453, 0.3101], ["Si", 0.25, 0.9978, 0.3127], ["Si", 0.9986, 0.7496, 0.3079], ["Si", 0.2524, 0.4999, 0.3099], ["Si", 0.4983, 0.2464, 0.3122], ["Si", 0.7465, 0.0027, 0.3129], ["Si", 0.4949, 0.7455, 0.3133], ["Si", 0.7428, 0.4987, 0.31], ["Si", 0.125, 0.125, 0.2716], ["Si", 0.375, 0.375, 0.2716], ["Si", 0.125, 0.625, 0.2716], ["Si", 0.375, 0.875, 0.2716], ["Si", 0.625, 0.125, 0.2716], ["Si", 0.875, 0.375, 0.2716], ["Si", 0.625, 0.625, 0.2716], ["Si", 0.875, 0.875, 0.2716], ["Si", 0.0, 0.0, 0.2328], ["Si", 0.25, 0.25, 0.2328], ["Si", 0.0, 0.5, 0.2328], ["Si", 0.25, 0.75, 0.2328], ["Si", 0.5, 0.0, 0.2328], ["Si", 0.75, 0.25, 0.2328], ["Si", 0.5, 0.5, 0.2328], ["Si", 0.75, 0.75, 0.2328], ["Si", 0.125, 0.375, 0.194], ["Si", 0.375, 0.125, 0.194], ["Si", 0.125, 0.875, 0.194], ["Si", 0.375, 0.625, 0.194], ["Si", 0.625, 0.375, 0.194], ["Si", 0.875, 0.125, 0.194], ["Si", 0.625, 0.875, 0.194], ["Si", 0.875, 0.625, 0.194], ["Si", 0.0, 0.25, 0.1552], ["Si", 0.25, 0.0, 0.1552], ["Si", 0.0, 0.75, 0.1552], ["Si", 0.25, 0.5, 0.1552], ["Si", 0.5, 0.25, 0.1552], ["Si", 0.75, 0.0, 0.1552], ["Si", 0.5, 0.75, 0.1552], ["Si", 0.75, 0.5, 0.1552], ["Si", 0.125, 0.125, 0.1164], ["Si", 0.375, 0.375, 0.1164], ["Si", 0.125, 0.625, 0.1164], ["Si", 0.375, 0.875, 0.1164], ["Si", 0.625, 0.125, 0.1164], ["Si", 0.875, 0.375, 0.1164], ["Si", 0.625, 0.625, 0.1164], ["Si", 0.875, 0.875, 0.1164], ["Si", 0.9949, 0.004, 0.0793], ["Si", 0.2492, 0.2502, 0.0768], ["Si", 0.9988, 0.4994, 0.0756], ["Si", 0.2505, 0.7504, 0.0785], ["Si", 0.4994, 0.9997, 0.0754], ["Si", 0.7492, 0.249, 0.0754], ["Si", 0.5068, 0.4924, 0.0791], ["Si", 0.7516, 0.7474, 0.0761], ["Si", 0.125, 0.3749, 0.0367], ["Si", 0.3687, 0.1222, 0.0364], ["Si", 0.1196, 0.8786, 0.0431], ["Si", 0.3808, 0.6192, 0.0441], ["Si", 0.6218, 0.371, 0.0354], ["Si", 0.8738, 0.1204, 0.0371], ["Si", 0.6241, 0.8705, 0.0367], ["Si", 0.8751, 0.6213, 0.0347], ["Si", 0.0199, 0.2261, 0.9992], ["Si", 0.2166, 0.0133, 0.0005], ["Si", 0.9903, 0.7736, 0.0012], ["Si", 0.2754, 0.4898, 0.0025], ["Si", 0.4662, 0.2705, 0.9974], ["Si", 0.7735, 0.9682, 0.9983], ["Si", 0.5135, 0.7192, 0.002], ["Si", 0.7229, 0.5189, 0.9959], ["O", 0.9832, 0.4255, 0.897], ["O", 0.1213, 0.1214, 0.9862], ["O", 0.1872, 0.5283, 0.7899], ["O", 0.252, 0.925, 0.9645], ["O", 0.1107, 0.9676, 0.6326], ["O", 0.3725, 0.8106, 0.508], ["O", 0.6598, 0.3605, 0.6907], ["Nb", 0.5429, 0.7677, 0.7174], ["Nb", 0.4627, 0.0747, 0.7473], ["O", 0.828, 0.8435, 0.6248], ["Nb", 0.2037, 0.7933, 0.8483], ["O", 0.0779, 0.3834, 0.8341], ["Nb", 0.948, 0.7348, 0.6055], ["O", 0.1761, 0.1873, 0.6527], ["O", 0.4916, 0.7277, 0.4418], ["O", 0.9555, 0.2924, 0.4819], ["Nb", 0.9977, 0.178, 0.7519], ["O", 0.2381, 0.7565, 0.432], ["O", 0.8812, 0.8679, 0.9882], ["O", 0.4395, 0.1527, 0.7927], ["Ti", 0.7627, 0.9373, 0.6641], ["Nb", 0.2086, 0.0283, 0.6826], ["Nb", 0.626, 0.6198, 0.4593], ["Ti", 0.0529, 0.6264, 0.7715], ["O", 0.8828, 0.6163, 0.8613], ["O", 0.6176, 0.8787, 0.6789], ["O", 0.1755, 0.8664, 0.6981], ["O", 0.539, 0.5002, 0.4305], ["O", 0.4233, 0.7564, 0.9668], ["O", 0.8529, 0.5197, 0.7052], ["O", 0.4978, 0.6342, 0.7548], ["O", 0.6862, 0.2048, 0.4991], ["O", 0.7663, 0.4606, 0.9549], ["O", 0.6457, 0.942, 0.4835], ["Nb", 0.7201, 0.5101, 0.67], ["O", 0.0677, 0.0195, 0.4213], ["Nb", 0.9092, 0.7835, 0.8595], ["O", 0.7795, 0.3843, 0.8702], ["Nb", 0.2472, 0.5639, 0.6018], ["O", 0.8606, 0.5712, 0.6366], ["O", 0.3736, 0.6164, 0.5682], ["O", 0.092, 0.5979, 0.3999], ["O", 0.0585, 0.0894, 0.7132], ["Nb", 0.3696, 0.5828, 0.7856], ["O", 0.8612, 0.6326, 0.569], ["Nb", 0.8449, 0.8735, 0.7587], ["Nb", 0.0965, 0.2966, 0.6207], ["O", 0.8801, 0.2851, 0.8077], ["Nb", 0.7927, 0.3387, 0.487], ["O", 0.6294, 0.2969, 0.8021], ["O", 0.363, 0.3659, 0.4031], ["O", 0.7989, 0.1849, 0.9122], ["O", 0.7219, 0.0075, 0.9569], ["Nb", 0.9172, 0.4439, 0.8419], ["O", 0.0573, 0.8354, 0.8809], ["Nb", 0.2529, 0.7505, 0.9504], ["O", 0.3536, 0.9897, 0.6529], ["O", 0.7505, 0.4987, 0.4696], ["O", 0.0539, 0.4092, 0.6597], ["O", 0.2608, 0.6067, 0.6517], ["O", 0.9392, 0.3643, 0.5972], ["O", 0.4698, 0.4958, 0.8254], ["O", 0.3691, 0.3817, 0.9882], ["O", 0.3561, 0.3909, 0.7747], ["Ti", 0.2315, 0.7103, 0.7007], ["O", 0.5185, 0.1637, 0.7036], ["Nb", 0.1916, 0.1219, 0.8502], ["O", 0.2343, 0.9542, 0.8345], ["O", 0.8769, 0.0672, 0.4617], ["O", 0.1078, 0.6321, 0.5853], ["Ti", 0.4549, 0.1646, 0.9072], ["O", 0.6773, 0.4536, 0.6168], ["Nb", 0.0464, 0.14, 0.4624], ["O", 0.583, 0.6533, 0.5107], ["O", 0.7032, 0.7905, 0.7497], ["O", 0.2887, 0.2756, 0.8349], ["Ti", 0.3723, 0.8253, 0.4549], ["Nb", 0.691, 0.1973, 0.7045], ["O", 0.6192, 0.624, 0.9861], ["O", 0.6149, 0.0797, 0.4136], ["O", 0.6211, 0.6332, 0.6842], ["O", 0.2801, 0.996, 0.5725], ["O", 0.3312, 0.703, 0.8242], ["O", 0.5035, 0.8338, 0.581], ["Nb", 0.8149, 0.4704, 0.585], ["Ti", 0.4657, 0.7303, 0.5418], ["O", 0.8874, 0.0517, 0.7778], ["O", 0.7418, 0.1091, 0.6622], ["O", 0.5576, 0.0338, 0.8982], ["O", 0.3023, 0.1215, 0.8947], ["O", 0.2698, 0.7442, 0.8989], ["O", 0.875, 0.8785, 0.3986], ["Nb", 0.109, 0.9987, 0.5828], ["O", 0.0306, 0.7068, 0.6523], ["O", 0.4822, 0.9049, 0.749], ["O", 0.8519, 0.9342, 0.7061], ["O", 0.9539, 0.2881, 0.9628], ["O", 0.248, 0.5793, 0.9662], ["O", 0.3007, 0.0798, 0.7255], ["O", 0.8438, 0.2358, 0.731], ["O", 0.1246, 0.1644, 0.7956], ["O", 0.4073, 0.9601, 0.4257], ["Nb", 0.1859, 0.3473, 0.7929], ["O", 0.4973, 0.2137, 0.9558], ["O", 0.0946, 0.5935, 0.7174], ["O", 0.8469, 0.8451, 0.8148], ["O", 0.086, 0.331, 0.7482], ["O", 0.7323, 0.0838, 0.845], ["O", 0.3983, 0.7494, 0.6915], ["O", 0.6601, 0.1026, 0.7551], ["O", 0.2212, 0.3882, 0.5971], ["Nb", 0.7279, 0.0326, 0.9024], ["O", 0.0498, 0.1594, 0.5854], ["Ti", 0.9916, 0.5542, 0.6777], ["Nb", 0.7041, 0.0733, 0.4623], ["Nb", 0.4258, 0.9767, 0.6034], ["O", 0.9009, 0.4056, 0.3976], ["O", 0.5224, 0.0984, 0.597], ["O", 0.0761, 0.7268, 0.8185], ["Nb", 0.7553, 0.1708, 0.8013], ["O", 0.1727, 0.2349, 0.4317], ["O", 0.9723, 0.7682, 0.7522], ["O", 0.7492, 0.2717, 0.4336], ["O", 0.0108, 0.8599, 0.5702], ["O", 0.8015, 0.8767, 0.8919], ["O", 0.112, 0.0767, 0.503], ["O", 0.7699, 0.4002, 0.538], ["O", 0.2667, 0.6946, 0.7503], ["O", 0.9356, 0.5347, 0.7923], ["Nb", 0.4695, 0.3247, 0.8207], ["O", 0.0525, 0.1278, 0.8727], ["Nb", 0.8535, 0.3528, 0.921], ["O", 0.0787, 0.7454, 0.9647], ["O", 0.7334, 0.7114, 0.4277], ["O", 0.4999, 0.2766, 0.8721]]}, "structure_after_r2scan": {"lattice_angstrom": [[10.88, 0.0, 0.0], [0.0, 10.88, 0.0], [0.0, 0.0, 35.05]], "sites_fractional": [["Si", 0.9856, 0.9754, 0.3866], ["Si", 0.2504, 0.2693, 0.3928], ["Si", 0.9987, 0.5051, 0.3766], ["Si", 0.1988, 0.7036, 0.3899], ["Si", 0.5044, 0.0138, 0.3919], ["Si", 0.7948, 0.3021, 0.3899], ["Si", 0.4684, 0.4633, 0.3904], ["Si", 0.7757, 0.777, 0.3857], ["Si", 0.1285, 0.3707, 0.3464], ["Si", 0.3698, 0.1298, 0.3535], ["Si", 0.1233, 0.8645, 0.3495], ["Si", 0.3664, 0.6175, 0.354], ["Si", 0.6259, 0.3748, 0.352], ["Si", 0.8783, 0.1326, 0.3531], ["Si", 0.6169, 0.8768, 0.352], ["Si", 0.8685, 0.6341, 0.3444], ["Si", 0.9996, 0.2463, 0.31], ["Si", 0.2513, 0.9984, 0.3126], ["Si", 0.0006, 0.7518, 0.3078], ["Si", 0.2526, 0.4996, 0.3098], ["Si", 0.4994, 0.2483, 0.312], ["Si", 0.7482, 0.0036, 0.3129], ["Si", 0.4951, 0.7459, 0.313], ["Si", 0.7433, 0.4996, 0.31], ["Si", 0.125, 0.125, 0.2716], ["Si", 0.375, 0.375, 0.2716], ["Si", 0.125, 0.625, 0.2716], ["Si", 0.375, 0.875, 0.2716], ["Si", 0.625, 0.125, 0.2716], ["Si", 0.875, 0.375, 0.2716], ["Si", 0.625, 0.625, 0.2716], ["Si", 0.875, 0.875, 0.2716], ["Si", 0.0, 0.0, 0.2328], ["Si", 0.25, 0.25, 0.2328], ["Si", 0.0, 0.5, 0.2328], ["Si", 0.25, 0.75, 0.2328], ["Si", 0.5, 0.0, 0.2328], ["Si", 0.75, 0.25, 0.2328], ["Si", 0.5, 0.5, 0.2328], ["Si", 0.75, 0.75, 0.2328], ["Si", 0.125, 0.375, 0.194], ["Si", 0.375, 0.125, 0.194], ["Si", 0.125, 0.875, 0.194], ["Si", 0.375, 0.625, 0.194], ["Si", 0.625, 0.375, 0.194], ["Si", 0.875, 0.125, 0.194], ["Si", 0.625, 0.875, 0.194], ["Si", 0.875, 0.625, 0.194], ["Si", 0.0, 0.25, 0.1552], ["Si", 0.25, 0.0, 0.1552], ["Si", 0.0, 0.75, 0.1552], ["Si", 0.25, 0.5, 0.1552], ["Si", 0.5, 0.25, 0.1552], ["Si", 0.75, 0.0, 0.1552], ["Si", 0.5, 0.75, 0.1552], ["Si", 0.75, 0.5, 0.1552], ["Si", 0.125, 0.125, 0.1164], ["Si", 0.375, 0.375, 0.1164], ["Si", 0.125, 0.625, 0.1164], ["Si", 0.375, 0.875, 0.1164], ["Si", 0.625, 0.125, 0.1164], ["Si", 0.875, 0.375, 0.1164], ["Si", 0.625, 0.625, 0.1164], ["Si", 0.875, 0.875, 0.1164], ["Si", 0.9947, 0.005, 0.0791], ["Si", 0.2509, 0.2499, 0.0767], ["Si", 0.9994, 0.4998, 0.0759], ["Si", 0.251, 0.7504, 0.0786], ["Si", 0.5007, 0.9999, 0.0753], ["Si", 0.7501, 0.2494, 0.0754], ["Si", 0.5075, 0.4928, 0.0791], ["Si", 0.7515, 0.7491, 0.0759], ["Si", 0.1283, 0.3781, 0.0371], ["Si", 0.373, 0.1241, 0.0357], ["Si", 0.122, 0.8806, 0.0433], ["Si", 0.3829, 0.6213, 0.0442], ["Si", 0.6261, 0.3742, 0.0352], ["Si", 0.8762, 0.1247, 0.036], ["Si", 0.6262, 0.8739, 0.0354], ["Si", 0.8786, 0.6251, 0.035], ["Si", 0.027, 0.2299, 0.9994], ["Si", 0.2192, 0.0155, 0.0011], ["Si", 0.9924, 0.7778, 0.0013], ["Si", 0.2787, 0.4919, 0.0028], ["Si", 0.471, 0.2763, 0.998], ["Si", 0.7782, 0.9727, 0.9974], ["Si", 0.5167, 0.7193, 0.0021], ["Si", 0.7285, 0.5236, 0.9966], ["O", 0.0063, 0.446, 0.8968], ["O", 0.1247, 0.123, 0.9858], ["O", 0.217, 0.5672, 0.7882], ["O", 0.2551, 0.9262, 0.9652], ["O", 0.1548, 0.0183, 0.6218], ["O", 0.3793, 0.8283, 0.5061], ["O", 0.7063, 0.4009, 0.6869], ["Nb", 0.5784, 0.809, 0.7173], ["Nb", 0.4928, 0.1197, 0.7405], ["O", 0.849, 0.8805, 0.6199], ["Nb", 0.2259, 0.8207, 0.8493], ["O", 0.1082, 0.4213, 0.8327], ["Nb", 0.9728, 0.7764, 0.5997], ["O", 0.1891, 0.2331, 0.6507], ["O", 0.4966, 0.7354, 0.4387], ["O", 0.9657, 0.2964, 0.4796], ["Nb", 0.0351, 0.2098, 0.7486], ["O", 0.2408, 0.7569, 0.4315], ["O", 0.884, 0.8712, 0.9867], ["O", 0.465, 0.2016, 0.7851], ["Ti", 0.7963, 0.9733, 0.6611], ["Nb", 0.2393, 0.0651, 0.6715], ["Nb", 0.6261, 0.6251, 0.4572], ["Ti", 0.0799, 0.6591, 0.7701], ["O", 0.9085, 0.6437, 0.8598], ["O", 0.6527, 0.9202, 0.6785], ["O", 0.2097, 0.907, 0.6912], ["O", 0.5347, 0.5041, 0.4307], ["O", 0.4256, 0.7566, 0.9668], ["O", 0.8891, 0.5691, 0.7012], ["O", 0.5293, 0.6787, 0.7558], ["O", 0.6917, 0.2196, 0.5002], ["O", 0.7818, 0.471, 0.9552], ["O", 0.6424, 0.9581, 0.4868], ["Nb", 0.7558, 0.5552, 0.6668], ["O", 0.063, 0.0167, 0.4244], ["Nb", 0.9314, 0.814, 0.8576], ["O", 0.8055, 0.4092, 0.869], ["Nb", 0.2729, 0.605, 0.6016], ["O", 0.8918, 0.612, 0.6324], ["O", 0.4008, 0.6622, 0.5705], ["O", 0.0925, 0.599, 0.4003], ["O", 0.0991, 0.1198, 0.7113], ["Nb", 0.399, 0.6226, 0.7852], ["O", 0.8884, 0.6663, 0.5643], ["Nb", 0.8823, 0.9119, 0.7562], ["Nb", 0.1255, 0.3432, 0.616], ["O", 0.9093, 0.3186, 0.8062], ["Nb", 0.8013, 0.3459, 0.4859], ["O", 0.6581, 0.3291, 0.8029], ["O", 0.3618, 0.366, 0.4043], ["O", 0.8097, 0.2076, 0.9115], ["O", 0.7321, 0.0185, 0.9551], ["Nb", 0.9423, 0.4735, 0.8428], ["O", 0.0743, 0.8723, 0.8793], ["Nb", 0.255, 0.753, 0.951], ["O", 0.3874, 0.037, 0.6429], ["O", 0.7482, 0.4997, 0.4684], ["O", 0.1, 0.4734, 0.6522], ["O", 0.2858, 0.6551, 0.6512], ["O", 0.9608, 0.398, 0.5982], ["O", 0.4999, 0.5306, 0.8248], ["O", 0.3708, 0.3836, 0.9875], ["O", 0.384, 0.4333, 0.7739], ["Ti", 0.2666, 0.753, 0.6999], ["O", 0.5591, 0.2066, 0.698], ["Nb", 0.2154, 0.1536, 0.8483], ["O", 0.2568, 0.9836, 0.8361], ["O", 0.879, 0.0724, 0.4647], ["O", 0.1345, 0.6728, 0.5837], ["Ti", 0.4758, 0.1943, 0.9059], ["O", 0.7045, 0.4998, 0.6137], ["Nb", 0.0489, 0.1413, 0.4635], ["O", 0.5946, 0.6694, 0.5091], ["O", 0.7396, 0.8283, 0.7484], ["O", 0.3172, 0.3074, 0.8326], ["Ti", 0.3742, 0.8296, 0.4527], ["Nb", 0.7319, 0.2367, 0.7006], ["O", 0.6222, 0.6246, 0.9854], ["O", 0.6159, 0.0821, 0.4153], ["O", 0.6556, 0.6743, 0.6837], ["O", 0.3103, 0.043, 0.5618], ["O", 0.3585, 0.7368, 0.8246], ["O", 0.5348, 0.8825, 0.5726], ["Nb", 0.8406, 0.5057, 0.5813], ["Ti", 0.4882, 0.7647, 0.5381], ["O", 0.919, 0.0883, 0.7744], ["O", 0.7817, 0.145, 0.6588], ["O", 0.5732, 0.0601, 0.8944], ["O", 0.3221, 0.1578, 0.8935], ["O", 0.272, 0.7516, 0.8983], ["O", 0.8748, 0.881, 0.3994], ["Nb", 0.1387, 0.0469, 0.5691], ["O", 0.0509, 0.7609, 0.6479], ["O", 0.5195, 0.9508, 0.7463], ["O", 0.889, 0.9634, 0.7025], ["O", 0.9717, 0.2979, 0.9615], ["O", 0.2487, 0.5816, 0.9665], ["O", 0.3407, 0.1174, 0.7146], ["O", 0.887, 0.2716, 0.7257], ["O", 0.1549, 0.1987, 0.7937], ["O", 0.4069, 0.9645, 0.4243], ["Nb", 0.2144, 0.3845, 0.7919], ["O", 0.5126, 0.2274, 0.9557], ["O", 0.1256, 0.6399, 0.7149], ["O", 0.8804, 0.8812, 0.8126], ["O", 0.1211, 0.3657, 0.7463], ["O", 0.7585, 0.1119, 0.8425], ["O", 0.4344, 0.7897, 0.6912], ["O", 0.6951, 0.15, 0.7515], ["O", 0.2561, 0.4292, 0.5932], ["Nb", 0.7415, 0.0544, 0.9017], ["O", 0.0921, 0.2082, 0.5792], ["Ti", 0.0271, 0.6084, 0.6729], ["Nb", 0.7056, 0.084, 0.4636], ["Nb", 0.4567, 0.0268, 0.5924], ["O", 0.9015, 0.4093, 0.398], ["O", 0.5518, 0.1494, 0.5861], ["O", 0.1031, 0.7536, 0.8187], ["Nb", 0.7845, 0.2042, 0.8005], ["O", 0.1738, 0.2295, 0.4316], ["O", 0.0125, 0.8104, 0.7519], ["O", 0.7557, 0.2718, 0.4338], ["O", 0.0353, 0.9026, 0.5668], ["O", 0.8164, 0.9018, 0.8885], ["O", 0.112, 0.0842, 0.5081], ["O", 0.8035, 0.4199, 0.5367], ["O", 0.3005, 0.7353, 0.7496], ["O", 0.9656, 0.567, 0.7907], ["Nb", 0.4969, 0.3601, 0.8197], ["O", 0.0747, 0.1629, 0.8696], ["Nb", 0.8757, 0.3711, 0.9215], ["O", 0.0805, 0.7487, 0.9645], ["O", 0.7364, 0.7095, 0.4259], ["O", 0.5224, 0.3089, 0.8712]]}, "definitions": "The barrier for holes is the channel's valence edge less the insulator's, and that for electrons is the insulator's conduction edge less the channel's. By our own rule, the glass's valence edge passes over one filled level for every 20 anions, which in oxides usually puts it 0.2 to 0.7 eV under the highest, and with nitrogen can put it further. Its conduction edge passes over up to as many empty levels that are spread over fewer than ten atoms.", "notes_on_the_results": {"why_null": "Most of this design's stacks have no gap, so charge can cross their interfaces and pin the line-up. The mean barriers are left null, as are those of each stack with no gap."}, "run_times": ["r²SCAN and HSE06 on the channel's crystal in our DFT code (8 atoms): 26 s on 16 vCPUs (Intel Xeon).", "melt, quench and vibrations of the glass with PET-MAD, 6 runs (102 atoms): 1,759 to 2,333 s each on 4 vCPUs (AMD EPYC).", "r²SCAN relaxation of the glass in our DFT code, 6 runs (102 atoms): 398 to 823 s each on 16 vCPUs (AMD EPYC).", "levels of the glass in our DFT code, once with HSE06 and twice with dielectric-dependent PBE0, 6 runs (102 atoms): 441 to 710 s each on 16 vCPUs (AMD EPYC).", "melt and quench of the insulator on the channel with PET-MAD, 10 runs (223 atoms): 763 to 1,751 s each on 16 vCPUs (AMD EPYC, Intel Xeon).", "r²SCAN relaxation of the stack in our DFT code, 10 runs (223 atoms): 182 to 575 s each on 16 vCPUs (AMD EPYC, Intel Xeon)."]}